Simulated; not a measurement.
{"formula": "BaCaSn3", "space_group": "P4_2/mmc", "property": "electric field gradients and quadrupole couplings", "method": {"name": "r²SCAN", "program": "dft", "known_error": "In our tests on 74 crystals, 83 quadrupole couplings of various elements lay typically 10% from the measured ones, and within 25% four times in five, though small ones can be far off."}, "notes": ["The gradients are for atoms at rest. Vzz is the tensor's principal value of largest size. A coupling is the size of eQVzz/h, for the isotope's tabulated quadrupole moment Q (Stone, IAEA, INDC(NDS)-0833, 2021). A site's number counts its element's sites in the structure's order.", "Spin–orbit coupling is left out, which can move the gradients at and beside Sn. In our tests it moved some heavy elements' by next to nothing, and Bi's in Bi₂Se₃ by over half."], "caution": "Some of these results are doubtful; see the notes after them.", "structure": {"cell": {"a": 4.92, "c": 13.649}, "sites": [["Ba", "2e", 0, 0, 0.25], ["Ca", "2c", 0, 0.5, 0], ["Sn", "2d", 0, 0.5, 0.5], ["Sn", "4h", 0.5, 0.5, 0.1466]], "relaxed_in": "r²SCAN", "starting_structure": "a calculated one from the Alexandria database"}, "values": {"sites": {"Ba": {"Vzz_1e21_V_per_m2": 5.22, "asymmetry": 0.0, "Vzz_axis": "along c", "isotope": "137Ba", "quadrupole_coupling_size_MHz": 29.8, "highest_NQR_line_MHz": 14.9}, "Ca": {"Vzz_1e21_V_per_m2": 2.05, "asymmetry": 0.08, "isotope": "43Ca", "quadrupole_coupling_size_MHz": 2.02, "highest_NQR_line_MHz": 0.433}, "Sn1": {"Vzz_1e21_V_per_m2": -21.8, "asymmetry": 0.2}, "Sn2": {"Vzz_1e21_V_per_m2": -22.6, "asymmetry": 0.38}}}, "ground_state": {"method": "r²SCAN", "program": "dft", "energy_above_hull_meV_per_atom": 70, "magnetic_order": "none"}, "notes_on_the_results": {"notes": ["At Ca, Sn1 and Sn2, a coarser mesh of k-points may change the gradient by up to a quarter, or by 0.04 × 10²¹ V/m² where it is small.", "The remaining notes are on the crystal's structure and ground state.", "Another structure of this formula, a measured one (COD 4308071) in space group Cmce, lies 58 meV per atom below the crystal."]}, "run_times": {"this_property": ["r²SCAN single point with electric field gradients, 2 runs (10 atoms): 10 s (588 k-points) and 17 s (1,152 k-points) on 16 vCPUs (AMD EPYC)."]}}